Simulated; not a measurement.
{"formula": "Mn2ZnAs2", "space_group": "C2", "property": "the gap and the moments in HISS, a hybrid with two range separations", "method": {"name": "a middle-range hybrid, starting from the crystal as relaxed in r²SCAN", "program": "dft", "run_in": "HISS", "in_general": "HISS has exact exchange only at middle range (Lucero et al., 2012). Spin–orbit coupling and zero-point motion are left out. Allowing for those, in our tests it usually beat HSE06 in main-group semiconductors above 1.5 eV (tetrahedral ones mostly within 0.3), copper and silver halides, and wide-gap ionic crystals, though there it stays too narrow. Narrower gaps were too wide, and transition-metal oxides' by up to 3 eV. The DFT code gives the levels and the moments, and our own scripts find the band edges among them.", "caveats": ["The authors of HISS fitted its three parameters partly to the band gaps of a small set of solids, and this crystal may have been among them.", "This follows a structure of 1991, with all the Zn in octahedra. The real crystal may have Zn and Mn mixed."]}, "notes": ["The DFT code calculated the crystal as relaxed in r²SCAN, with no atom moved and in its magnetic order, in HISS, which has exact exchange only at middle range, on PBE: at most 36%, where two electrons are 0.8 Å apart, and none where they meet or are far apart."], "structure": {"cell": {"a": 6.626, "b": 4.449, "c": 6.719, "beta": 100.05}, "sites": [["Mn", "4c", 0.1672, 0, 0.3729], ["Zn", "2a", 0, 0.2421, 0], ["As", "4c", 0.2207, 0.013, 0.7603]], "relaxed_in": "r²SCAN", "starting_structure": "a calculated one from the Materials Project"}, "values": {"band_gap_by_HISS_in_eV": 1.29, "excess_of_the_least_direct_gap_over_the_band_gap_by_HISS_in_eV": 0.2}, "notes_on_the_results": {"notes": ["Band gap (HISS): 1.29 eV, indirect. The least direct gap is 1.50 eV. That is in the zone of the magnetic cell, which is twice as large as the crystal's primitive cell and folds its bands. r²SCAN's own gap is 0.62 eV, and its least direct gap is 0.71 eV.", "Moments in HISS: Mn 4.25 (3.95 before) μB, with a net moment of 0.00 μB per formula unit."]}, "run_times": {"this_calculation": ["HISS single point with band energies (10 atoms, 50 k-points, bands at 10 k-points, spin-polarised): 6.0 min on 16 vCPUs (Intel Xeon)."]}}